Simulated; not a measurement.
{"formula": "Nb6SnBi", "space_group": "Pm-3", "property": "electric field gradients and quadrupole couplings", "method": {"name": "r²SCAN", "program": "dft", "known_error": "In our tests on 74 crystals, 83 quadrupole couplings of various elements lay typically 10% from the measured ones, and within 25% four times in five, though small ones can be far off."}, "notes": ["The gradients are for atoms at rest. Vzz is the tensor's principal value of largest size. A coupling is the size of eQVzz/h, for the isotope's tabulated quadrupole moment Q (Stone, IAEA, INDC(NDS)-0833, 2021).", "Spin–orbit coupling is left out, which can move the gradients at and beside Sn and Bi. In our tests it moved some heavy elements' by next to nothing, and Bi's in Bi₂Se₃ by over half."], "structure": {"cell": {"a": 5.331}, "sites": [["Nb", "6f", 0.2467, 0, 0.5], ["Sn", "1a", 0, 0, 0], ["Bi", "1b", 0.5, 0.5, 0.5]], "relaxed_in": "r²SCAN", "starting_structure": "a guess, made by putting other elements into another crystal's structure, and relaxing or resizing it with learned potentials"}, "values": {"sites": {"Nb": {"Vzz_1e21_V_per_m2": -3.97, "asymmetry": 0.19, "Vzz_axis": "along ⟨100⟩", "isotope": "93Nb", "quadrupole_coupling_size_MHz": 30.7, "highest_NQR_line_MHz": 5.1}, "Sn": {"Vzz_1e21_V_per_m2": 0.0}, "Bi": {"Vzz_1e21_V_per_m2": 0.0}}}, "ground_state": {"method": "r²SCAN", "program": "dft", "energy_above_hull_meV_per_atom": 0, "magnetic_order": "none"}, "notes_on_the_results": {"notes": ["By Löwdin's projections, Nb's d orbitals hold 4.41 electrons, and dxy + dx²−y² − (dxz + dyz)/2 − dz² is −0.02, with z along the axis of Vzz. These counts move charge from anions to cations, so they compare only between sites with like neighbours, and to about 0.03 electron. A positive imbalance makes Vzz more positive, but uneven p orbitals, which aren't counted, often outweigh it."]}, "run_times": {"this_property": ["r²SCAN single point with electric field gradients (8 atoms, 2,662 k-points): 9 s on 16 vCPUs (AMD EPYC).", "r²SCAN single point with electric field gradients (8 atoms, 1,372 k-points): 15 s on 4 vCPUs (AMD EPYC).", "r²SCAN single point (8 atoms, 686 k-points): 12 s on 4 vCPUs (AMD EPYC).", "Together these used 4.2 vCPU-minutes."]}}